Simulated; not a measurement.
{"formula": "Sr3Fe2O6", "space_group": "I4/mmm", "property": "orbital make-up of the electronic states", "method": {"name": "r²SCAN+U (U = 2.5 eV on Fe), with Löwdin's projections of the states", "program": "our DFT code", "known_error": "In our tests on eleven compounds of Cr to Ni, VASP's U, which acts on other orbitals than our DFT code's, gave the d states 1 to 9 points more of the valence edge, in one made the lowest empty state another band's, and moved the d states' centre up by up to 0.4 eV and the anion's p down by up to 0.6 in the five where those were compared, while another choice of orbitals often changes a share by 10 to 60% of itself."}, "notes": ["Our DFT code projects the states on free atoms' orbitals, made orthogonal by Löwdin's method, and our own script averages over energy, so counts and shares are approximate.", "A shell's centre is the mean energy of the middle 80% of its filled states, over all its element's atoms, and its marks are the means around their 10% and 90% points. Its count includes its share of the bonds, so a formally empty shell has one too.", "What a shell has below the lowest energy that is counted, as in the 2s bands of N, O and F, is left out, so its count can be short.", "Energies are from the valence-band top, and states are counted down to −12 eV. A shell may have gaps between its marks, so its centre is a mean and needn't be a level. Weight in a distant band can pull a mark far out, and the centre too.", "The U lowers the filled states of the shell that it acts on and raises the empty ones, so these figures depend on its size.", "The shares of the highest filled and the lowest empty state are means over any states that are degenerate with them. Those within 0.3 eV can differ, since a flatter band nearby can outweigh that state.", "The rest of the states lies in shells that aren't named, such as most elements' outer s, or in no orbital, as between the atoms. Most metals' empty p shells aren't projected on, so their neighbours' counts and shares take in part of that weight.", "The empty d shell of Sr is projected on for the shares, and not for the counts.", "The d shell of Sr is wide enough to take in part of the neighbours' states, so its weight in the filled states can be too high.", "The remaining notes are on the crystal's structure and ground state.", "In our tests on oxides, the gap in r²SCAN with a U missed measured ones by 0.5 eV on average, and was about as often too wide as too narrow.", "r²SCAN+U can choose the wrong magnetic order, or give one to a crystal that really has none."], "caution": "The crystal's structure or ground state is in some doubt; see the notes after the results.", "values": {"filled_shells": {"Fe 3d": {"electrons_per_atom": 5.7, "centre_eV": -5.27, "lower_mark_eV": -6.3, "upper_mark_eV": -1.4}, "O 2p": {"electrons_per_atom": 5.3, "centre_eV": -2.2, "lower_mark_eV": -4.6, "upper_mark_eV": -0.7}}, "shares_within_0.3_eV_of_the_valence_band_top_percent": {"O 2p": 74, "Fe 3d": 21, "Sr 4d": 1, "the rest": 3}, "shares_within_0.3_eV_of_the_conduction_band_bottom_percent": {"Fe 3d": 53, "Sr 4d": 25, "O 2p": 16, "the rest": 6}, "shares_of_the_highest_filled_state_percent": {"O 2p": 75, "Fe 3d": 22, "Sr 4d": 1, "the rest": 2}, "shares_of_the_lowest_empty_state_percent": {"Fe 3d": 53, "Sr 4d": 28, "O 2p": 13, "the rest": 6}}, "structure": {"cell": {"a": 3.899, "c": 20.02}, "sites": [["Sr", "2a", 0, 0, 0], ["Sr", "4e", 0, 0, 0.1805], ["Fe", "4e", 0, 0, 0.3977], ["O", "4e", 0, 0, 0.3033], ["O", "8g", 0, 0.5, 0.0843]], "relaxed_in": "r²SCAN+U (U = 2.5 eV on Fe)", "starting_structure": "a calculated one from the Materials Project"}, "ground_state": {"method": "r²SCAN+U", "program": "our DFT code", "energy_above_hull_meV_per_atom": 0, "magnetic_order": "antiferromagnetic"}, "notes_on_the_results": {"notes": ["The remaining notes are on the crystal's structure and ground state.", "Learned potentials relaxed some other structures of this formula and put them higher, and DFT didn't calculate them, so one may still be lower."]}, "run_times": {"this_property": ["Our DFT code, r²SCAN+U single point with density of states, 2 runs (22 atoms, 5×5×5 k-mesh, 1,210-point k-mesh for the density of states, spin-polarised): 65 s to 1.8 min each on 16 vCPUs (AMD EPYC).", "Of these, the runs added for the analysis of the shells used 17 vCPU-minutes.", "Of these, the runs added for the analysis of the band edges used 28 vCPU-minutes."]}}